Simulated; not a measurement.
{"formula": "LiSr2ScB4O10", "space_group": "P2_1/c", "property": "Bader charges", "method": {"name": "r²SCAN, with Bader's analysis of the density", "program": "our DFT code", "known_error": "In our tests on over 100 crystals, our DFT code's and VASP's mean charges of an element differed by 0.01 e in the median, and by about 0.3 e at most, in perchlorates, where our DFT code's match a calculation with all the electrons."}, "notes": ["Sites are numbered by element in the order of the structure's list, and are given only where an element's atoms differ by 0.05 e or more.", "A Bader charge is not an oxidation state: in a salt it's usually smaller, and in an alloy it also counts how the atoms share the space.", "Our own script averages the atoms' charges, and gives any maximum of the density on a bond between two like atoms of a non-metal or metalloid to those atoms.", "The remaining notes are on the crystal's structure and ground state.", "The gap in r²SCAN is typically 20 to 30% too narrow, by our tests."], "values": {"mean_charges_e": {"Li": 0.91, "Sr": 1.67, "Sc": 2.17, "B": 2.41, "O": -1.61}, "charges_of_unlike_sites_e": {"O1": -1.62, "O2": -1.66, "O3": -1.6, "O4": -1.58, "O5": -1.58, "O6": -1.66, "O7": -1.58, "O8": -1.58, "O9": -1.61, "O10": -1.58}, "mean_basin_volumes_Å3": {"Li": 3.2, "Sr": 16.7, "Sc": 8.2, "B": 1.5, "O": 14.9}}, "structure": {"cell": {"a": 12.531, "b": 5.229, "c": 13.812, "beta": 117.76}, "sites": [["Li", "4e", 0.0219, 0.1014, 0.401], ["Sr", "4e", 0.1679, 0.6176, 0.3502], ["Sr", "4e", 0.4702, 0.5619, 0.6229], ["Sc", "4e", 0.2526, 0.0692, 0.618], ["B", "4e", 0.1048, 0.1396, 0.2069], ["B", "4e", 0.128, 0.5812, 0.5515], ["B", "4e", 0.3572, 0.5589, 0.7731], ["B", "4e", 0.3579, 0.1107, 0.45], ["O", "4e", 0.0747, 0.0936, 0.2867], ["O", "4e", 0.1023, 0.5743, 0.6409], ["O", "4e", 0.1219, 0.6842, 0.0059], ["O", "4e", 0.1354, 0.1259, 0.6846], ["O", "4e", 0.1597, 0.1295, 0.0132], ["O", "4e", 0.3444, 0.5725, 0.8684], ["O", "4e", 0.3608, 0.0037, 0.5413], ["O", "4e", 0.3595, 0.7135, 0.2264], ["O", "4e", 0.3699, 0.1381, 0.9369], ["O", "4e", 0.3736, 0.1634, 0.2309]], "relaxed_in": "r²SCAN", "starting_structure": "a measured one from the Crystallography Open Database"}, "ground_state": {"method": "r²SCAN", "program": "our DFT code", "energy_above_hull_meV_per_atom": 0, "magnetic_order": "none"}, "run_times": {"this_property": ["Our DFT code, r²SCAN single point with Bader charges (72 atoms, 63 k-points): 61 s on 16 vCPUs (AMD EPYC)."]}}